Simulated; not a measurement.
{"formula": "Eu3Rh", "space_group": "Pnma", "property": "Mössbauer parameters", "of": {"nucleus": "151Eu"}, "method": {"name": "r²SCAN", "program": "dft", "known_error": "In our tests its isomer shifts missed 26 measured ones by 1.3 mm/s on average, of a range of 14."}, "notes": ["The parameters are for atoms at rest. Velocities are for the γ ray of 21.54 keV. The coupling is eQVzz, for the ground level's tabulated quadrupole moment Q of +903 mb (Stone, IAEA, INDC(NDS)-0833, 2021). A site's number counts its element's sites in the structure's order.", "The isomer shift is against EuF₃, from the density at the nucleus by a straight line that is fitted to the measured shifts of 26 sites. It spreads the shifts of Eu(II) about half as widely again as they are measured. For Eu(III) it has held only in oxides and a fluoride. Beside Cl and Br, r²SCAN left that ion partly divalent, and its shift 4 mm/s too low. We haven't compared this nucleus's calculated couplings with measured ones.", "Spin–orbit coupling is left out, which can move the gradients at and beside Eu. In our tests it moved some heavy elements' by next to nothing, and Bi's in Bi₂Se₃ by over half.", "The gradients are those of the magnetic state, whose order, uneven filling of the orbitals or slight distortion can give a site a gradient or an asymmetry that the structure's symmetry forbids.", "In a metal, Eu that is really trivalent or of intermediate valence can come out too nearly divalent, with a shift that is several mm/s too low.", "Where the asymmetry is near 1, the signs and Vzz's axis say little.", "The remaining notes are on the crystal's structure and ground state.", "r²SCAN puts Eu's filled 4f levels too high, which narrows the gap of a compound of divalent Eu or closes it, and its volume can be 5% too small.", "r²SCAN can choose the wrong magnetic order in a metal."], "structure": {"cell": {"a": 7.673, "b": 9.713, "c": 6.621}, "sites": [["Eu", "4c", 0.0435, 0.25, 0.1429], ["Eu", "8d", 0.1715, 0.0672, 0.6642], ["Rh", "4c", 0.3805, 0.25, 0.9588]], "relaxed_in": "r²SCAN", "starting_structure": "a calculated one from the Materials Project"}, "values": {"sites": {"Eu1": {"isomer_shift_mm_per_s": -3.7, "quadrupole_coupling_mm_per_s": 9.97, "Vzz_1e21_V_per_m2": 7.93, "asymmetry": 0.84, "Vzz_axis": "along b"}, "Eu2": {"isomer_shift_mm_per_s": -4.3, "quadrupole_coupling_mm_per_s": 10.39, "Vzz_1e21_V_per_m2": 8.26, "asymmetry": 0.63, "Vzz_axis": "at 79° to its shortest bond (to Rh)"}}, "mean_isomer_shift_mm_per_s": -4.1}, "ground_state": {"method": "r²SCAN", "program": "dft", "energy_above_hull_meV_per_atom": 0, "magnetic_order": "ferromagnetic"}, "notes_on_the_results": {"notes": ["No hyperfine field is given, since in our tests at Eu and Gd its contact part was 3 to 8 times the whole measured field."]}, "run_times": {"this_property": ["r²SCAN single point with electric field gradients, 2 runs (16 atoms, spin-polarised): 2.2 min (180 k-points) and 4.3 min (420 k-points) on 16 vCPUs (AMD EPYC)."]}}